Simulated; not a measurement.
{"material": "amorphous TeO₂", "defect": "interstitial Ag", "method": "These results are calculated by density functional theory, in the hybrid HSE06 unless a key names another functional. The film is modelled by 6 periodic cells, with no surface, which were chosen from 8 for a low energy and a wide gap. First the learned potential PET-MAD-S 1.6 quenched them from the melt at about 50 K/ps, with springs to keep hot anions from pairing. r²SCAN then aged each by keeping whichever of over 100 local disturbances lowered it, and r²SCAN+rVV10 relaxed it to zero stress. Plain r²SCAN then relaxed its atoms once more. Each site is a random hollow of a cell. The film only relaxes about the defect, and isn't melted or annealed with it, so an impurity that was there during growth may be bonded otherwise. The search can move the defect by a bond or more, and to another place at each charge. Our plane-wave PAW DFT code relaxed each charge at fixed volume and spin, first in r²SCAN (500 eV) from distorted starts and from the neighbouring charges' structures, and then in HSE06 (450 eV) from the best of those, at Γ. Spin–orbit coupling and zero-point motion are left out. Charged cells have Kumagai and Oba's correction, and vertical levels that of Gake et al., both in our own code, with the film's dielectric constants from perturbation theory in r²SCAN, at Γ in one to three of its cells.", "known_error": "In our tests, mostly on vacancies, H and main-group guests in oxides and nitrides, a site's thermodynamic level in HSE06 moved by 0.05 eV in VASP at the same structures (root mean square), by 0.2 in a cell four times as large, and by 0.2 with 60% more starts, which moved a mean of six sites by 0.1. Most hardly moved, and a few by 1 eV or more. Those starts moved HSE06's vertical levels by 0.4 eV, and formation energies in both HSE06 and r²SCAN by 0.2, apart from two sites in Si₃N₄. Where we compared them, HSE06's gaps of such cells lay from about 1.5 eV under measured ones (SiO₂ and AlN) to about 1 over (Nb₂O₅), so whether a level near an edge is in a real film's gap isn't settled.", "check_against_measurements": "In HSE06, eleven vertical levels in amorphous oxides were 0.9 eV from measured absorption, photoemission and detrapping energies (root mean square), which misses our bar of 0.6, though an absorption also has the attraction that these leave out. The error in a change was 1.2 eV, against 2.1 for predicting none. HSE06's thermodynamic levels in two silicate glasses failed against redox potentials in melts: under 80% of pairs were in order, and changes were worse than predicting none. A melt compensates each charge and these cells don't, and the errors follow the defect's charge, by about 1 eV for each unit.", "definitions": "A level is the Fermi level at which two relaxed charges are equal in energy, whatever barrier lies between them. A vertical level keeps the atoms of its first charge, and has no attraction between electron and hole. Each method's edges are its own highest filled and lowest empty levels of the same cell with nothing added. They can be tail states, and they and the film's own traps can lie on the miscoordinated atoms that a fast quench leaves. U is the level at which a charge gains an electron less that at which it loses one. It is given only at sites where every carrier is on or beside the defect, and the spin on the Ag changes in both steps with no bond between anions made or broken, so its mean needn't be the difference of the mean levels. A carrier counts as spread if under about half of it lies in a sphere of 15 atoms' volume. So small a cell can't hold a shallow, hydrogen-like state. A state with no unpaired electron is spin-restricted. Each method has its own state of each charge, which is the lowest that it found, except that one with a spread carrier has to be 0.7 eV lower to count, and one with a carrier trapped elsewhere 0.5 eV. Charges that weren't tried can be lower, as the film itself can trap further carriers. A bond is any contact within 0.45 Å of the covalent radii's sum that no third atom bridges at over 80°. Formation energies have the Fermi level at the method's own valence edge, and exchange atoms with fcc Ag. They leave out what the glass itself gained, where undoing the defect shows a gain. If the Ag held all the change, its formal valence would be the charge.", "charges_tried": ["+3", "+2", "+1", "0", "−1"], "sites": 6, "levels": [{"charges": "+3/+2", "above_valence_edge_in_hse06_ev": {"mean": 1.74, "standard_deviation": 0.49, "sites": 6}, "below_conduction_edge_in_hse06_ev": {"mean": 2.18, "standard_deviation": 0.48, "sites": 6}, "above_valence_edge_by_site_in_hse06_ev": [1.97, 1.28, 2.03, 1.14, 1.58, 2.43], "above_valence_edge_in_r2scan_ev": {"mean": 1.03, "standard_deviation": 0.45, "sites": 6}, "notes_on_hse06": ["At 4 of the 6 sites a carrier lies mainly on the film's atoms beyond the defect's first neighbours at charge +3, in a trap that the film has anyway or that the defect made.", "At 2 of the 6 sites a carrier lies mainly on the film's atoms beyond the defect's first neighbours at charge +3 and +2, in a trap that the film has anyway or that the defect made."]}, {"charges": "+2/+1", "above_valence_edge_in_hse06_ev": {"mean": 0.46, "standard_deviation": 0.19, "sites": 6}, "below_conduction_edge_in_hse06_ev": {"mean": 3.47, "standard_deviation": 0.23, "sites": 6}, "above_valence_edge_by_site_in_hse06_ev": [0.24, 0.46, 0.28, 0.65, 0.71, 0.41], "above_valence_edge_where_all_carriers_are_on_or_beside_the_defect_in_hse06_ev": {"mean": 0.39, "standard_deviation": 0.19, "sites": 4}, "above_valence_edge_in_r2scan_ev": {"mean": 0.15, "standard_deviation": 0.15, "sites": 6}, "notes_on_hse06": ["At 2 of the 6 sites a carrier lies mainly on the film's atoms beyond the defect's first neighbours at charge +2, in a trap that the film has anyway or that the defect made."]}, {"charges": "+1/0", "above_valence_edge_in_hse06_ev": {"mean": 3.03, "standard_deviation": 0.33, "sites": 6}, "below_conduction_edge_in_hse06_ev": {"mean": 0.89, "standard_deviation": 0.32, "sites": 6}, "above_valence_edge_by_site_in_hse06_ev": [3.33, 2.87, 2.89, 3.19, 3.39, 2.54], "above_valence_edge_in_r2scan_ev": {"mean": 2.42, "standard_deviation": 0.33, "sites": 6}, "notes_on_hse06": ["At 1 of the 6 sites the spin changes on the atoms beside the Ag, and hardly on the Ag itself."]}, {"charges": "0/−1", "above_valence_edge_in_hse06_ev": {"mean": 1.76, "standard_deviation": 0.34, "sites": 6}, "below_conduction_edge_in_hse06_ev": {"mean": 2.16, "standard_deviation": 0.31, "sites": 6}, "above_valence_edge_by_site_in_hse06_ev": [2.19, 1.9, 2.02, 1.39, 1.7, 1.36], "above_valence_edge_in_r2scan_ev": {"mean": 1.4, "standard_deviation": 0.27, "sites": 6}, "notes_on_hse06": ["At 1 of the 6 sites the spin changes on the atoms beside the Ag, and hardly on the Ag itself."]}, {"charges": "+3/+1", "above_valence_edge_in_hse06_ev": {"mean": 1.1, "standard_deviation": 0.2, "sites": 6}, "below_conduction_edge_in_hse06_ev": {"mean": 2.82, "standard_deviation": 0.2, "sites": 6}, "above_valence_edge_by_site_in_hse06_ev": [1.1, 0.87, 1.15, 0.9, 1.15, 1.42], "above_valence_edge_in_r2scan_ev": {"mean": 0.59, "standard_deviation": 0.21, "sites": 6}, "notes_on_hse06": ["At all 6 sites a carrier lies mainly on the film's atoms beyond the defect's first neighbours at charge +3, in a trap that the film has anyway or that the defect made."]}, {"charges": "+1/−1", "above_valence_edge_in_hse06_ev": {"mean": 2.4, "standard_deviation": 0.27, "sites": 6}, "below_conduction_edge_in_hse06_ev": {"mean": 1.52, "standard_deviation": 0.25, "sites": 6}, "above_valence_edge_by_site_in_hse06_ev": [2.76, 2.38, 2.45, 2.29, 2.55, 1.95], "above_valence_edge_in_r2scan_ev": {"mean": 1.91, "standard_deviation": 0.27, "sites": 6}}], "vertical_levels": [{"from_charge": "+2", "to_charge": "+1", "above_valence_edge_in_hse06_ev": {"mean": 1.51, "standard_deviation": 0.18, "sites": 4}, "below_conduction_edge_in_hse06_ev": {"mean": 2.43, "standard_deviation": 0.21, "sites": 4}, "above_valence_edge_by_site_in_hse06_ev": [1.31, null, 1.63, 1.69, null, 1.43], "notes_on_hse06": ["At 2 of the 6 sites there is no value, as a carrier lay away from the defect, the orbital nearest the gap wasn't the defect's, the changed state wasn't found on it, or a calculation failed. The mean leaves such sites out."]}, {"from_charge": "+1", "to_charge": "0", "above_valence_edge_in_hse06_ev": {"mean": 3.82, "standard_deviation": 0.05, "sites": 2}, "below_conduction_edge_in_hse06_ev": {"mean": 0.1, "standard_deviation": 0.01, "sites": 2}, "above_valence_edge_by_site_in_hse06_ev": [null, 3.79, 3.85, null, null, null], "notes_on_hse06": ["At 4 of the 6 sites there is no value, as a carrier lay away from the defect, the orbital nearest the gap wasn't the defect's, the changed state wasn't found on it, or a calculation failed. The mean leaves such sites out."]}, {"from_charge": "0", "to_charge": "+1", "above_valence_edge_in_hse06_ev": {"mean": 1.02, "standard_deviation": 0.72, "sites": 6}, "below_conduction_edge_in_hse06_ev": {"mean": 2.9, "standard_deviation": 0.71, "sites": 6}, "above_valence_edge_by_site_in_hse06_ev": [1.31, 1.76, 1.67, 0.1, 1.09, 0.19]}, {"from_charge": "0", "to_charge": "−1", "above_valence_edge_in_hse06_ev": {"mean": 3.06, "standard_deviation": 0.65, "sites": 6}, "below_conduction_edge_in_hse06_ev": {"mean": 0.86, "standard_deviation": 0.63, "sites": 6}, "above_valence_edge_by_site_in_hse06_ev": [3.67, 3.48, 3.6, 2.26, 3.11, 2.27]}, {"from_charge": "−1", "to_charge": "0", "above_valence_edge_in_hse06_ev": {"mean": 0.61, "standard_deviation": 0.07, "sites": 6}, "below_conduction_edge_in_hse06_ev": {"mean": 3.31, "standard_deviation": 0.09, "sites": 6}, "above_valence_edge_by_site_in_hse06_ev": [0.54, 0.54, 0.73, 0.61, 0.66, 0.58]}], "u_by_charge_in_hse06_ev": {"+1": {"mean": 2.43, "standard_deviation": 0.26, "sites": 3}, "0": {"mean": -1.3, "standard_deviation": 0.42, "sites": 5}}, "states_in_hse06": [{"charge": "+3", "sites_by_where_its_carriers_lie": {"some trapped elsewhere in the film": 6}, "sites_where_it_is_the_lowest_of_the_charges_tried_somewhere_in_the_gap": 6, "sites_by_unpaired_electrons": {"0": 6}, "sites_with_a_hexavalent_Te": 6, "bonds_of_the_added_Ag": {"O": {"mean_number": 3.0, "mean_length_angstrom": 2.35}, "Te": {"mean_number": 1.3, "mean_length_angstrom": 2.94}}, "formation_energy_in_r2scan_ev": {"mean": -1.96, "standard_deviation": 0.54, "sites": 6}}, {"charge": "+2", "sites_by_where_its_carriers_lie": {"on or beside the defect": 4, "some trapped elsewhere in the film": 2}, "sites_where_it_is_the_lowest_of_the_charges_tried_somewhere_in_the_gap": 0, "sites_by_unpaired_electrons": {"1": 6}, "sites_by_element_with_most_spin": {"Ag": 4, "Te": 2}, "the_guests_spin_and_bonds_are_of": "the 4 of these sites with no carrier elsewhere", "spin_on_the_added_Ag_where_the_state_has_unpaired_electrons": {"mean": 0.42, "standard_deviation": 0.07, "sites": 4}, "bonds_of_the_added_Ag": {"O": {"mean_number": 4.0, "mean_length_angstrom": 2.24}, "Te": {"mean_number": 1.0, "mean_length_angstrom": 2.84}}, "formation_energy_in_r2scan_ev": {"mean": -0.93, "standard_deviation": 0.35, "sites": 6}}, {"charge": "+1", "sites_by_where_its_carriers_lie": {"on or beside the defect": 6}, "sites_where_it_is_the_lowest_of_the_charges_tried_somewhere_in_the_gap": 6, "sites_by_unpaired_electrons": {"0": 6}, "bonds_of_the_added_Ag": {"O": {"mean_number": 3.2, "mean_length_angstrom": 2.33}, "Te": {"mean_number": 1.3, "mean_length_angstrom": 3.01}}, "formation_energy_in_r2scan_ev": {"mean": -0.78, "standard_deviation": 0.25, "sites": 6}}, {"charge": "0", "sites_by_where_its_carriers_lie": {"on or beside the defect": 6}, "sites_where_it_is_the_lowest_of_the_charges_tried_somewhere_in_the_gap": 0, "sites_by_unpaired_electrons": {"1": 6}, "sites_by_element_with_most_spin": {"Te": 5, "Ag": 1}, "spin_on_the_added_Ag_where_the_state_has_unpaired_electrons": {"mean": 0.19, "standard_deviation": 0.08, "sites": 6}, "bonds_of_the_added_Ag": {"O": {"mean_number": 3.2, "mean_length_angstrom": 2.37}, "Te": {"mean_number": 1.5, "mean_length_angstrom": 2.83}}, "formation_energy_in_r2scan_ev": {"mean": 1.64, "standard_deviation": 0.45, "sites": 6}}, {"charge": "−1", "sites_by_where_its_carriers_lie": {"on or beside the defect": 6}, "sites_where_it_is_the_lowest_of_the_charges_tried_somewhere_in_the_gap": 6, "sites_by_unpaired_electrons": {"0": 6}, "bonds_of_the_added_Ag": {"O": {"mean_number": 2.3, "mean_length_angstrom": 2.36}, "Te": {"mean_number": 1.8, "mean_length_angstrom": 2.87}}, "formation_energy_in_r2scan_ev": {"mean": 3.04, "standard_deviation": 0.67, "sites": 6}}], "film": {"cells": 6, "atoms_in_a_cell": {"O": 68, "Te": 34}, "atoms_of_all_its_cells_by_number_of_bonds_in_r2scan": {"O": {"1": 22, "2": 363, "3": 23}, "Te": {"3": 36, "4": 129, "5": 39}}, "density_in_r2scan_rvv10_g_per_cm3": 5.56, "static_dielectric_constant_in_r2scan": 26.13, "electronic_dielectric_constant_in_r2scan": 4.64, "gap_in_hse06_ev": 3.92, "gap_in_r2scan_ev": 3.1, "cells_found_to_trap_one_hole_stably_with_nothing_added_in_hse06": "6 of 6", "level_of_that_hole_above_valence_edge_in_hse06_ev": {"mean": 0.71, "standard_deviation": 0.07, "sites": 6}, "cells_found_to_trap_one_electron_stably_with_nothing_added_in_hse06": "6 of 6", "level_of_that_electron_above_valence_edge_in_hse06_ev": {"mean": 3.03, "standard_deviation": 0.13, "sites": 6}}, "run_times": ["a batch of r²SCAN relaxations in our DFT code, 217 runs (102 to 103 atoms): 14 to 1,331 s each on 16 vCPUs (AMD EPYC, Intel Xeon).", "a batch of HSE06 relaxations in our DFT code, 60 runs (102 to 103 atoms): 61 to 709 s each on 16 vCPUs (AMD EPYC).", "a batch of HSE06 single points in our DFT code, 6 runs (103 atoms): 202 to 405 s each on 16 vCPUs (AMD EPYC)."]}